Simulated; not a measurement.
{"formula": "BaV6O11", "space_group": "P6_3/mmc", "property": "relaxed structure and formation energy", "method": {"name": "r²SCAN", "program": "dft", "known_error": "On oxides and halides in our tests, it missed measured formation enthalpies by 0.07 eV per atom and volumes by 1% on average. Its competing phases and elements may have used one too. Put on one zero, their energies agreed within 0.13 meV per atom in nine of ten, but about one magnetic run in fifty ended in another state."}, "notes": ["A learned potential took the relaxation's first steps, and DFT finished it. No distortion of lower symmetry was looked for, except any that an order of spins or orbitals brings, so the crystal may be unstable against one.", "The hull is built from a list of measured and predicted phases of these elements, in the same method. Most of those were relaxed by a learned potential and then loosely by DFT, which in a few left the potential's cell as it was.", "In our tests the cohesive energies of 22 transition metals missed by 0.4 eV per atom on average, and a compound carries its elements' errors in proportion.", "The states at the Fermi level are averaged over about 0.1 eV.", "A label such as V1 counts that element's sites, in the structure's order.", "The formation energy is relative to bcc Ba, bcc V and O₂ molecules.", "Our list of phases has no other structure of this formula, so none was compared.", "Without a U, r²SCAN can turn an insulating oxide or halide with moments into a metal.", "r²SCAN can give a metal moments that are too large, or that the real one lacks, and can choose the wrong order."], "caution": "Some of these results are doubtful; see the notes after them.", "structure": {"cell": {"a": 5.802, "c": 13.227}, "sites": [["Ba", "2c", "1/3", "2/3", 0.25], ["V", "2d", "1/3", "2/3", 0.75], ["V", "4e", 0, 0, 0.1471], ["V", "6g", 0.5, 0, 0], ["O", "4f", "1/3", "2/3", 0.5856], ["O", "6h", 0.8502, 0.7004, 0.25], ["O", "12k", 0.1705, 0.341, 0.0789]], "relaxed_in": "r²SCAN", "before_relaxation": {"source": "a calculated one from the Materials Project", "space_group": "P6_3/mmc", "cell": {"a": 5.818, "c": 13.258}, "sites": [["Ba", "2c", "1/3", "2/3", 0.25], ["V", "2d", "1/3", "2/3", 0.75], ["V", "4e", 0, 0, 0.1467], ["V", "6g", 0.5, 0, 0], ["O", "4f", "1/3", "2/3", 0.5859], ["O", "6h", 0.8505, 0.701, 0.25], ["O", "12k", 0.1703, 0.3406, 0.0788]]}}, "values": {"formation_energy_eV_per_atom": -2.78, "energy_above_hull_meV_per_atom": 1, "cohesive_energy_eV_per_atom": 6.19, "band_gap_eV": 0.0, "states_at_fermi_level_per_eV_per_atom": 0.37, "unenhanced_sommerfeld_coefficient_mJ_per_K2_per_mol_of_atoms": 0.86, "density_g_per_cm3": 5.33, "volume_Å3_per_atom": 10.71, "magnetic_order": "ferromagnetic", "kind_of_order_is_decided_in_this_method": true, "net_moment_μB_per_formula_unit": 10.0, "dimensions_of_bonding": 3, "is_polar": false, "nearest_neighbours_Å": {"V–O": 1.84, "Ba–O": 2.79}, "neighbours": {"Ba": "12 O (6 at 2.79 and 6 at 2.91 Å) [BaO₁₂ anticuboctahedron]", "V1": "5 O (3 at 1.84 and 2 at 2.17 Å) [VO₅ trigonal bipyramid]", "V2 and V3": "6 O at 1.94 to 2.03 Å [VO₆ octahedron, angles 80 to 100°]", "O1": "4 V (3 at 2.02 and 1 at 2.17 Å)", "O2": "3 V (1 at 1.84 and 2 at 2.03 Å) and 2 Ba at 2.91 Å", "O3": "3 V (1 at 1.94 and 2 at 1.96 Å) and 1 Ba at 2.79 Å"}, "shortest_distances_of_other_pairs_Å": {"V–V": 2.72, "Ba–V": 3.35}, "lowest_mixture_of_other_formulas": [{"formula": "BaV10O17", "space_group": "C2/c", "share_of_atoms": 0.707, "formation_energy_eV_per_atom": -2.738, "structure_is_from": "the Materials Project"}, {"formula": "V3O5", "space_group": "C2/c", "share_of_atoms": 0.162, "formation_energy_eV_per_atom": -2.672, "structure_is_from": "the Materials Project"}, {"formula": "Ba3V2O8", "space_group": "R-3m", "share_of_atoms": 0.131, "formation_energy_eV_per_atom": -3.145, "structure_is_from": "the Materials Project"}], "energy_above_that_mixture_meV_per_atom": 1}, "notes_on_the_results": {"notes": ["The relaxed crystal is itself among the listed phases, one from the Materials Project, and the Materials Project or the COD lists a sample in its space group.", "The V ions lie on a symmetry axis and, by a rough count from the net moment, may have their d level partly filled, and no run started from a Jahn–Teller distortion that alternates from ion to ion. So r²SCAN could have missed a gap that needs such a distortion, or an order of the orbitals or charges."]}, "run_times": {"relaxation_and_ground_state": ["The learned potential PET-OMat, first guess at the structure, which DFT may not use (36 atoms): 14 s on 4 vCPUs (Intel Xeon).", "r²SCAN single point, 2 runs (36 atoms): 14 s (108 k-points, light settings) and 28 s (32 k-points, spin-polarised) on 4 vCPUs (AMD EPYC).", "r²SCAN single point, 12 runs (spin-polarised): from 10 s (36 atoms, 108 k-points, light settings) to 2.6 min (72 atoms, 54 k-points, light settings) on 16 vCPUs, summing to 8.0 min.", "r²SCAN relaxation, 2 runs (36 atoms, 147 k-points, spin-polarised): 32 s (6 steps) and 1.7 min (8 steps) on 16 vCPUs (AMD EPYC).", "r²SCAN single point, 3 runs (spin-polarised, light settings): from 63 s (36 atoms, 108 k-points) to 2.2 min (72 atoms, 72 k-points) on 16 vCPUs (AMD EPYC), summing to 4.9 min.", "r²SCAN single point with band energies, 2 runs (36 atoms, 324 k-points, spin-polarised): 36 s (bands at 3 k-points) and 58 s (bands at 71 k-points) on 16 vCPUs (AMD EPYC).", "Together these used 4.5 vCPU-hours."]}}